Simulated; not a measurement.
{"formula": "RhPd2Cu", "space_group": "P4/mmm", "property": "electric field gradients and quadrupole couplings", "method": {"name": "r²SCAN", "program": "our DFT code", "known_error": "In our tests on 74 crystals, none a known magnet or with a U, 83 quadrupole couplings lay typically 10% from the measured ones, but small ones can be far off, and in four salts with nearly degenerate d orbitals Fe's Mössbauer splittings were mostly 1.6 to 3 times too large."}, "notes": ["The gradients are for atoms at rest. Vzz is the tensor's principal value of largest size. A coupling is the size of eQVzz/h, for the isotope's tabulated quadrupole moment Q (Stone, IAEA, INDC(NDS)-0833, 2021).", "The gradient at Pd is what is left of large parts that cancel. In our repeats of gradients over 0.3 × 10²¹ V/m² that passed our other checks, our DFT code's and VASP's sizes differed by over a quarter at 3 of 36 sites of Pd and 12 of 55 of Pt.", "The gradients are those of the magnetic state, whose order, uneven filling of the orbitals or slight distortion can give a site a gradient or an asymmetry that the structure's symmetry forbids. Where it makes a site's atoms differ, the largest is given. An NQR line leaves out the hyperfine field of that order, which would split it.", "The remaining notes are on the crystal's structure and ground state.", "r²SCAN can give a metal moments that are too large, or that the real one lacks, and can choose the wrong order."], "caution": "Some of these results are doubtful; see the notes after them.", "values": {"sites": {"Rh": {"Vzz_1e21_V_per_m2": -3.29, "asymmetry": 0.0}, "Pd": {"Vzz_1e21_V_per_m2": 1.5, "asymmetry": 0.0, "isotope": "105Pd", "quadrupole_coupling_size_MHz": 23.9, "highest_NQR_line_MHz": 7.17}, "Cu": {"Vzz_1e21_V_per_m2": -0.07, "asymmetry": 0.0, "Vzz_axis": "along c", "isotope": "63Cu", "quadrupole_coupling_size_MHz": 0.346, "highest_NQR_line_MHz": 0.173}}}, "structure": {"cell": {"a": 2.738, "c": 7.413}, "sites": [["Rh", "1a", 0, 0, 0], ["Pd", "2h", 0.5, 0.5, 0.2611], ["Cu", "1b", 0, 0, 0.5]], "relaxed_in": "r²SCAN", "starting_structure": "a calculated one from the Alexandria database"}, "ground_state": {"method": "r²SCAN", "program": "our DFT code", "energy_above_hull_meV_per_atom": 58, "magnetic_order": "ferromagnetic"}, "notes_on_the_results": {"notes": ["By Löwdin's projections, Cu's d orbitals hold 9.77 electrons, and dxy + dx²−y² − (dxz + dyz)/2 − dz² is +0.01, with z along the axis of Vzz. These counts move charge from anions to cations, so they compare only between sites with like neighbours, and to about 0.03 electron. A positive imbalance makes Vzz more positive, but uneven p orbitals, which aren't counted, often outweigh it.", "At Rh and Pd, a coarser mesh of k-points may change the gradient by up to a quarter, or by 0.04 × 10²¹ V/m² where it is small.", "The remaining notes are on the crystal's structure and ground state.", "The ground state leaves out spin–orbit coupling, which is strong on Rh, and can change or remove the moments, and with them the order and any gap."]}, "run_times": {"this_property": ["Our DFT code, r²SCAN single point with electric field gradients, 2 runs (4 atoms, spin-polarised): 22 s (7,056 k-points) and 94 s (17,640 k-points) on 16 vCPUs (AMD EPYC).", "Our DFT code, r²SCAN single point (4 atoms, 3,888 k-points, spin-polarised): 65 s on 4 vCPUs (AMD EPYC).", "Together these used 35 vCPU-minutes."]}}